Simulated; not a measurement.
{"formula": "CsSCN", "space_group": "Pnma", "property": "the thermal expansion, the Grüneisen parameter, and the volume and bulk modulus when warm", "method": {"name": "quasi-harmonic phonons, starting from the crystal as relaxed in r²SCAN+rVV10", "program": "The DFT code; the learned potential PET-OMAD; the learned potential PET-MAD; the learned potential PET-OMat", "settings": {"functional": "r2SCAN", "axes": false}, "run_in": "r²SCAN+rVV10", "by_quantity": ["bulk modulus: r²SCAN+rVV10, Reuss's bound at 300 K", "Grüneisen parameter: r²SCAN+rVV10, quasi-harmonic to first order, at 300 K", "heat capacity: r²SCAN+rVV10, quasi-harmonic to first order, at constant pressure, with the electrons' part, if any, at 300 K", "linear thermal expansion: r²SCAN+rVV10, quasi-harmonic to first order, at 300 K; a mean over directions"], "in_general": "Phonons at a few wavevectors are calculated with the crystal pulled and pushed, after relaxing it in the chosen functional. Grüneisen's relation gives the expansion, at the volume of 0 K. Further anharmonicity and magnetic disorder are left out. For 50 simple crystals at 300 K, PBEsol and r²SCAN were typically 5–10% off measurement, and one time in ten a quarter off (Adachi, 2009; Corruccini and Gniewek, 1961; others). The DFT code gives the forces and stresses. Our own scripts take the compliance and the phonons by finite differences, and sum over the modes. Learned potentials, on structures that they relaxed, usually guide the choice of wavevectors and swelling.", "caveats": ["Learned potentials only chose its wavevectors and screened its stability.", "Here the full approximation takes each frequency as a straight line in the strain. In our test on seven cubic crystals, a fifth to a third of its rise over the first-order value came from that simplification.", "This first-order formula was chosen here over the full quasi-harmonic one because it matched measured expansions better, and this crystal may have been among those compared."]}, "caution": "Some of these results are doubtful; see the notes after them.", "structure": {"cell": {"a": 7.885, "b": 6.186, "c": 8.346}, "sites": [["Cs", "4c", 0.1768, 0.25, 0.1094], ["C", "4c", 0.1697, 0.25, 0.5605], ["N", "4c", 0.2845, 0.25, 0.4698], ["S", "4c", 0.0153, 0.25, 0.6906]], "relaxed_in": "r²SCAN+rVV10", "starting_structure": "a calculated one from the Materials Project"}, "values": {"mean_linear_thermal_expansion_at_300_K_by_r²SCAN+rVV10_in_10⁻⁶/K": 41.7, "mean_linear_thermal_expansion_from_300_to_1000_K_by_r²SCAN+rVV10_in_10⁻⁶/K": null, "mean_Grüneisen_parameter_at_300_K_by_r²SCAN+rVV10": 1.52, "thermal_pressure_coefficient_at_300_K_by_r²SCAN+rVV10_in_MPa/K": 1.93, "Reuss_bulk_modulus_at_300_K_by_r²SCAN+rVV10_in_GPa": "13.1 (and 16.2 at 0 K without vibrations)", "heat_capacity_at_constant_pressure_at_300_K_by_r²SCAN+rVV10_in_J/(K·mol_of_atoms)": 20.8, "volume_at_300_K_with_vibrations_by_r²SCAN+rVV10_in_Å³_per_atom": "26.48 (and 25.44 without them)", "mean_linear_thermal_expansion_at_300_K_in_the_full_quasi-harmonic_approximation_by_r²SCAN+rVV10_in_10⁻⁶/K": null, "share_of_the_positive_part_of_the_expansion_at_300_K_that_modes_with_a_negative_Grüneisen_parameter_cancel_by_r²SCAN+rVV10_in_%": 0}, "notes_on_the_results": {"notes": ["Thermal expansion, quasi-harmonic to first order, in the DFT code with r²SCAN+rVV10. The phonons are frozen waves at 2 special wavevectors, in supercells of up to 32 atoms, with the crystal pulled and pushed by up to 0.8%. The wavevectors were chosen by the learned potentials PET-OMAD and PET-MAD, which give 55.7 and 52.1 × 10⁻⁶/K for the mean coefficient, on structures that the potentials relaxed and DFT didn't. In our tests such a set typically missed a denser one's mean coefficient by 1%, and one time in ten by 4%.", "At 300 K the mean linear coefficient is 41.7 × 10⁻⁶/K. The mean coefficient is 36.0 at 100 K, 40.6 at 200 K and 42.1 at 400 K. By 500 K its mean length has changed by over 1.7%, beyond which this first-order theory isn't trusted. At face value, and if the crystal stays solid, it gives 42.4 at 500 K, 42.6 at 700 K, 42.7 at 1000 K, 42.8 at 1300 K and an average of 42.5 from 300 to 1000 K, which isn't counted as a result. The modes and the stiffness are kept as at 0 K, so a real crystal's coefficient usually rises further when hot.", "At 300 K the coefficient is the mean Grüneisen parameter, 1.52, times the heat capacity, 1.27 J/(K cm³), over three times the bulk modulus, 15.5 GPa by Reuss's bound, all at the volume that zero-point motion gives at 0 K. The first two multiply to the thermal pressure coefficient, by which the pressure rises at fixed volume: 1.93 MPa/K. The full quasi-harmonic approximation, which lets the crystal soften as it swells, gives 59.8 × 10⁻⁶/K, which differs by over 15%, and so isn't counted as a result. In our test on alkali halides it was, in PBEsol, 30 to 60% above measurement, and in r²SCAN 10 to 25%, while the first-order value was within 10% in both. Here the full approximation takes each frequency as a straight line in the strain. In our test on seven cubic crystals, a fifth to a third of its rise over the first-order value came from that simplification.", "The lowest third of the modes, at 54 cm⁻¹ on average and with 65% of their kinetic energy on Cs, have a Grüneisen parameter of 1.63, and add 18.8 × 10⁻⁶/K to the mean coefficient. For the middle third (120 cm⁻¹, 40% on N) those are 2.00 and 22.5, and for the highest (970 cm⁻¹, 57% on C) 0.07 and 0.3. In our test, a finer set of wavevectors typically moved such a parameter by under 0.1, but by up to 0.4, and a frequency by up to 6%. No mode at these wavevectors has a negative Grüneisen parameter.", "Zero-point motion changes the static crystal's volume by +0.97%, and warming to 300 K by a further +3.09%, which makes 26.48 Å³ per atom. That takes the bulk modulus from the static crystal's 16.2 GPa to 13.1. The heat capacity at 300 K is 19.7 J/(K·mol of atoms) at constant volume, and 20.8 at constant pressure.", "The calculated modes' frequencies follow, in cm⁻¹ at the volume of 0 K, with each one's Grüneisen parameter under an even pressure in brackets. At q = (1/2, 0, 0), which stands for 50.0% of the zone: 2 × 24 (1.74), 2 × 34 (1.49), 2 × 43 (0.58), 2 × 43 (1.24), 2 × 51 (1.84), 2 × 54 (1.02), 2 × 80 (2.23), 2 × 82 (2.05), 2 × 84 (2.41), 2 × 90 (2.14), 2 × 102 (2.28), 2 × 109 (1.88), 2 × 136 (1.94), 2 × 139 (1.86), 2 × 149 (2.02), 2 × 157 (1.84), 2 × 490 (0.04), 2 × 492 (0.05), 2 × 505 (0.07), 2 × 505 (0.08), 2 × 791 (0.13), 2 × 793 (0.13), 2 × 2081 (0.04), 2 × 2104 (0.05). At q = (1/2, 1/2, 0), which stands for 50.0% of the zone: 4 × 38 (1.16), 4 × 47 (1.53), 4 × 64 (2.10), 4 × 78 (2.18), 4 × 88 (1.99), 4 × 101 (2.20), 4 × 139 (1.79), 4 × 153 (1.85), 4 × 491 (0.04), 4 × 505 (0.08), 4 × 792 (0.13), 4 × 2088 (0.04). Here q is in the reciprocal axes of the conventional cell.", "In DFT the crystal is stable at the wavevectors that were calculated, near the volume that zero-point motion gives it, and hasn't been tested elsewhere. It is stable throughout the zone in the learned potentials PET-OMAD, PET-MAD and PET-OMat, on structures that the potentials relaxed and DFT didn't. Left out are defects, melting and other changes of phase, and any anharmonicity beyond the modes' shift with strain."], "on_the_method": {"caveats": ["The wavevectors were chosen by the learned potentials PET-OMAD and PET-MAD, which give 55.7 and 52.1 × 10⁻⁶/K for the mean coefficient, on structures that the potentials relaxed and DFT didn't. In our tests such a set typically missed a denser one's mean coefficient by 1%, and one time in ten by 4%.", "The full quasi-harmonic approximation, which lets the crystal soften as it swells and here, as a simplification, takes each frequency as a straight line in the strain, gives 59.8 × 10⁻⁶/K, which differs by over 15%, and so isn't counted as a result. In our test on alkali halides it was, in PBEsol, 30 to 60% above measurement, and in r²SCAN 10 to 25%, while the first-order value was within 10% in both.", "For the middle third (120 cm⁻¹, 40% on N) those are 2.00 and 22.5, and for the highest (970 cm⁻¹, 57% on C) 0.07 and 0.3. In our test, a finer set of wavevectors typically moved such a parameter by under 0.1, but by up to 0.4, and a frequency by up to 6%."]}}, "run_times": {"this_calculation": ["The learned potential PET-OMAD, relaxation, and quasi-harmonic phonons in supercells (16-atom unit cell): 98 s on 4 vCPUs (Intel Xeon).", "The learned potential PET-MAD, relaxation, and quasi-harmonic phonons in supercells (16-atom unit cell): 2.1 min on 4 vCPUs (Intel Xeon).", "The learned potential PET-OMat, relaxation, and quasi-harmonic phonons in supercells (16-atom unit cell): 1.8 min on 4 vCPUs (Intel Xeon).", "r²SCAN+rVV10 single point, 26 runs (16 atoms, 54 k-points): 12 to 25 s each on 4 vCPUs (Intel Xeon), summing to 7.4 min.", "r²SCAN+rVV10 single point, 28 runs (32 atoms): from 7 s to 31 s (both of those: 12 k-points) on 16 vCPUs, summing to 6.5 min.", "Together these used 2.6 vCPU-hours."]}}